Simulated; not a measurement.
{"material": "amorphous SiO₂/largely crystalline HfO₂ with an oxide layer of 50% Ce and 50% Ti", "family": "dipole layers between amorphous silica and largely crystalline hafnia", "design": {"dopant": "Ti", "codopant": "Ce", "share": 50}, "added_cations_1e14_per_cm2": {"Ce": 3.63, "Ti": 3.63}, "method": "Learned potentials made this structure. NEP89 quenched the two films, and PET-MAD relaxed them, and then, with every mass set to 25 u, melted the middle of the stack at 5000 K, held it at 3200 K for 4.5 ps, cooled it to 1400 K in 9 ps and then to 100 K, and relaxed it. r²SCAN at 500 eV (PAW, Γ point, dipole correction) then relaxed it for up to 12 steps, towards 0.12 eV/Å. Atoms tagged 0 stayed where the potentials put them, and those tagged 2 moved as one body. The undoped stacks' and crystalline oxides' values were calculated beforehand in the DFT code, with the same PAW files. A threshold shift is the vacuum step of a blank, which is the same stack with a layer of HfO₂, less this stack's.", "check_against_measurements": "This method missed its check: for six elements, differences between mean shifts were 0.32 V off, where 0.25 was allowed and predicting no change gives 0.44. That supports a large change's direction, and not its size. The other quantities are unchecked. No measured shift was compared for Ce. Measured with Ti alone, in other stacks: about +0.25 V for 1 nm of its oxide (Maeng et al., Applied Physics Letters 96, 082905, 2010).", "limits": "There is no silicon channel, gate metal or fixed charge, and the layer was put at the interface by hand. The potentials have no explicit long-range electrostatics. PET-MAD's energies favour large dipoles more than r²SCAN's do, so it probably exaggerates differences between layers. The slab's free faces can set its gap. The melt's height is fixed by an assumed volume for each oxide, which the added thickness mostly repeats.", "note": "This is one small glass. Its step scatters from glass to glass by 0.6 to 1.2 V, depending on the layer, so only the mean of many is a prediction. A state's shares are as the DFT code divides it among the atoms, and another division would give other shares.", "zero_of_the_shifts": "The blank only adds HfO₂ to HfO₂, which should shift nothing, yet its vacuum step lies 0.26 ± 0.05 V from that of the stack with no layer, for an unknown cause. So the zero of these shifts is unsure by about that much, and those from the blank were mostly more negative than the measured ones.", "threshold_shift_of_all_cells_V": {"mean": -0.348, "standard_error": 0.055, "cells": 124, "mean_from_the_stack_with_no_layer": -0.085}, "r2SCAN": {"vacuum_step_hafnia_less_silica_eV": -0.394, "slab_gap_eV": 0.653, "highest_filled_state_shares": {"O": 0.95, "Si": 0.0, "Hf": 0.05, "Ce": 0.0, "Ti": 0.0}, "lowest_empty_state_shares": {"O": 0.03, "Si": 0.0, "Hf": 0.0, "Ce": 0.97, "Ti": 0.0}, "threshold_shift_V": -1.233, "largest_force_left_eV_per_angstrom": 0.093, "dopants": {"Ce": {"effective_coordination_number": 5.57, "oxygen_bond_angstrom": 2.28, "share_of_its_oxygens_on_Si": 0.45, "share_of_its_oxygens_on_Hf": 0.5}, "Ti": {"effective_coordination_number": 4.7, "oxygen_bond_angstrom": 1.905, "share_of_its_oxygens_on_Si": 0.35, "share_of_its_oxygens_on_Hf": 0.6}}, "Si_O_Si_bridges": 40, "oxygens_on_one_Si": 18, "O_O_bonds": 0}, "structure_from_the_learned_potentials": {"cell_angstrom": [10.5, 10.5, 29.0], "elements": "O O O Si O Si Si Si O O O O O O Si O Si Si O O O O O O Si O Si O O Si Si Si O Si O O O Si Si O O O O O O O O Si O O O Si O Si O O O O O O Si O Si O Si O Si O Si O Si O O O O O O O Hf O O O O O O Hf Hf Hf O Hf O Hf O O Hf O O O O O O O O O O Hf O O Hf O O O O Hf O Hf Hf O O O O Hf O Hf O O Hf O O O Hf Hf O O Hf Hf Hf Hf O Hf Hf O O Hf O Ce Ce O O O O O O Ti O O O O O O O O Ti O Ti Ce Ti Ce", "tags": "101000111111111001111000110001010101111100111011101011100000001001110000112112112122122211111222121211211222112211112222212112211111212222212221111111111111111111111111", "positions_angstrom": [[6.067, 0.049, 13.408], [4.009, 0.845, 5.716], [3.58, 1.389, 13.289], [4.506, 9.771, 5.83], [3.148, 3.468, 6.183], [2.521, 4.906, 6.779], [4.417, 6.186, 9.04], [9.361, 2.93, 9.147], [9.178, 1.794, 17.381], [4.442, 6.002, 14.054], [7.656, 3.32, 15.505], [8.842, 9.249, 15.125], [6.397, 8.183, 14.339], [1.513, 5.194, 10.299], [4.935, 1.286, 9.457], [4.399, 2.02, 8.076], [7.486, 9.611, 6.022], [5.669, 3.815, 10.763], [1.113, 0.409, 15.715], [0.417, 2.865, 9.639], [9.966, 6.35, 18.929], [7.993, 0.663, 5.88], [10.472, 0.589, 6.265], [8.596, 8.468, 5.608], [7.84, 0.9, 17.085], [8.963, 8.614, 10.145], [9.773, 7.464, 6.163], [3.448, 8.718, 5.119], [9.188, 4.302, 8.293], [5.725, 8.988, 13.07], [3.411, 1.947, 6.778], [0.932, 3.792, 10.865], [0.634, 7.739, 5.274], [3.439, 2.199, 11.904], [2.069, 1.305, 7.436], [10.159, 6.711, 16.131], [8.67, 9.861, 12.483], [10.264, 5.748, 17.447], [8.781, 3.052, 14.364], [5.972, 2.44, 9.979], [2.666, 6.396, 6.071], [0.243, 10.16, 8.661], [0.916, 7.831, 10.01], [6.941, 4.418, 11.62], [1.978, 2.932, 11.757], [9.349, 5.873, 6.091], [5.642, 10.291, 9.44], [1.948, 6.738, 10.62], [3.384, 7.042, 9.92], [8.902, 1.745, 8.159], [3.742, 1.27, 10.588], [9.834, 4.478, 6.804], [5.267, 5.072, 9.828], [8.48, 3.691, 11.907], [9.304, 1.432, 14.809], [1.863, 9.152, 6.959], [10.144, 7.732, 7.74], [6.03, 9.548, 5.249], [9.42, 3.087, 5.999], [0.948, 4.583, 6.953], [9.185, 1.55, 6.559], [3.348, 5.159, 8.136], [8.341, 8.498, 11.685], [7.209, 9.273, 7.585], [2.166, 7.961, 5.845], [6.612, 1.571, 17.934], [10.287, 8.612, 9.139], [8.473, 4.659, 13.452], [1.078, 0.036, 7.321], [4.611, 9.432, 7.428], [5.838, 8.989, 8.383], [5.655, 7.423, 8.771], [3.178, 7.148, 18.941], [3.132, 4.794, 19.623], [1.754, 4.327, 23.828], [8.258, 9.927, 17.72], [9.368, 4.433, 17.184], [4.193, 0.818, 23.878], [0.395, 2.167, 16.135], [6.991, 0.576, 15.676], [1.789, 2.58, 21.872], [5.812, 0.852, 20.249], [1.753, 0.827, 23.825], [7.006, 7.821, 23.829], [0.514, 4.22, 20.24], [5.631, 4.321, 22.355], [0.382, 4.324, 22.353], [8.299, 6.07, 23.453], [8.376, 1.241, 19.921], [6.769, 2.82, 19.663], [7.656, 6.459, 17.86], [4.826, 5.74, 18.881], [8.466, 2.941, 10.447], [4.196, 4.32, 23.879], [5.63, 0.819, 22.356], [9.444, 0.823, 23.881], [0.899, 7.898, 14.004], [1.791, 9.572, 21.871], [3.246, 9.975, 19.191], [9.446, 4.322, 23.878], [4.956, 2.952, 15.027], [0.856, 7.963, 20.302], [9.762, 2.575, 22.063], [5.904, 9.383, 18.442], [0.932, 2.45, 18.124], [8.297, 9.57, 23.454], [9.767, 9.575, 22.065], [4.514, 2.57, 22.065], [4.74, 0.628, 18.472], [8.419, 3.927, 19.74], [7.041, 6.072, 21.87], [9.765, 6.072, 22.06], [10.305, 3.623, 14.723], [7.97, 6.373, 19.882], [5.666, 4.358, 20.304], [9.951, 2.526, 19.529], [8.296, 2.572, 23.456], [4.516, 9.569, 22.063], [7.042, 9.566, 21.872], [7.005, 4.324, 23.826], [1.755, 7.821, 23.822], [7.46, 9.922, 19.725], [1.792, 6.069, 21.866], [4.872, 1.05, 14.83], [1.317, 5.327, 17.724], [4.516, 6.07, 22.063], [0.38, 0.825, 22.355], [4.044, 2.418, 18.593], [0.516, 0.651, 20.141], [3.916, 4.901, 17.074], [3.5, 8.51, 17.52], [2.589, 3.604, 18.076], [9.447, 7.82, 23.875], [8.417, 8.231, 20.074], [0.382, 7.821, 22.35], [5.634, 7.819, 22.356], [3.046, 6.069, 23.451], [3.046, 2.571, 23.454], [4.196, 7.819, 23.879], [1.487, 6.067, 19.727], [3.047, 9.568, 23.453], [7.039, 2.57, 21.873], [7.002, 0.82, 23.826], [3.632, 4.426, 15.228], [4.163, 8.577, 13.077], [0.526, 8.925, 15.872], [0.05, 5.92, 13.818], [2.022, 5.531, 14.479], [2.802, 8.065, 15.663], [5.072, 7.273, 17.142], [2.255, 3.117, 16.012], [10.13, 4.238, 11.788], [2.113, 6.806, 12.21], [8.216, 0.063, 14.142], [6.622, 8.387, 11.79], [6.323, 4.234, 17.966], [1.382, 8.974, 17.916], [5.975, 7.032, 19.905], [8.287, 2.398, 12.909], [7.119, 5.979, 15.463], [4.253, 0.024, 16.505], [8.742, 7.135, 12.492], [2.962, 7.29, 13.892], [4.504, 3.47, 11.852], [1.485, 9.632, 19.756], [6.951, 8.116, 16.673], [7.552, 4.683, 16.759], [6.696, 6.119, 13.433]]}, "structure_after_r2SCAN": {"cell_angstrom": [10.5, 10.5, 29.0], "elements": "O O O Si O Si Si Si O O O O O O Si O Si Si O O O O O O Si O Si O O Si Si Si O Si O O O Si Si O O O O O O O O Si O O O Si O Si O O O O O O Si O Si O Si O Si O Si O Si O O O O O O O Hf O O O O O O Hf Hf Hf O Hf O Hf O O Hf O O O O O O O O O O Hf O O Hf O O O O Hf O Hf Hf O O O O Hf O Hf O O Hf O O O Hf Hf O O Hf Hf Hf Hf O Hf Hf O O Hf O Ce Ce O O O O O O Ti O O O O O O O O Ti O Ti Ce Ti Ce", "tags": "101000111111111001111000110001010101111100111011101011100000001001110000112112112122122211111222121211211222112211112222212112211111212222212221111111111111111111111111", "positions_angstrom": [[6.246, 0.345, 13.275], [4.009, 0.845, 5.716], [3.699, 1.58, 13.297], [4.506, 9.771, 5.83], [3.148, 3.468, 6.183], [2.521, 4.906, 6.779], [4.443, 6.182, 9.012], [9.381, 2.924, 9.141], [9.549, 2.215, 17.236], [4.74, 6.284, 13.861], [8.011, 3.666, 15.496], [9.171, 9.651, 14.931], [6.559, 8.505, 14.283], [1.565, 5.209, 10.188], [4.966, 1.313, 9.457], [4.399, 2.02, 8.076], [7.486, 9.611, 6.022], [5.743, 3.864, 10.713], [1.464, 0.806, 15.665], [0.452, 2.86, 9.587], [10.387, 6.778, 18.779], [7.993, 0.663, 5.88], [10.472, 0.589, 6.265], [8.596, 8.468, 5.608], [8.213, 1.328, 16.92], [9.011, 8.679, 10.093], [9.773, 7.464, 6.163], [3.448, 8.718, 5.119], [9.188, 4.302, 8.293], [5.897, 9.279, 12.999], [3.411, 1.947, 6.778], [0.977, 3.824, 10.782], [0.634, 7.739, 5.274], [3.496, 2.308, 11.875], [2.069, 1.305, 7.436], [10.523, 7.126, 15.981], [8.859, 10.168, 12.316], [10.685, 6.166, 17.305], [9.046, 3.396, 14.281], [6.022, 2.463, 9.959], [2.666, 6.396, 6.071], [0.243, 10.16, 8.661], [0.961, 7.84, 9.964], [7.01, 4.519, 11.548], [2.019, 3.0, 11.711], [9.349, 5.873, 6.091], [5.652, 10.306, 9.428], [1.983, 6.737, 10.565], [3.437, 7.041, 9.918], [8.902, 1.745, 8.159], [3.792, 1.321, 10.604], [9.834, 4.478, 6.804], [5.344, 5.067, 9.718], [8.545, 3.819, 11.837], [9.686, 1.8, 14.687], [1.863, 9.152, 6.959], [10.144, 7.732, 7.74], [6.03, 9.548, 5.249], [9.42, 3.087, 5.999], [0.948, 4.583, 6.953], [9.185, 1.55, 6.559], [3.348, 5.159, 8.136], [8.5, 8.751, 11.648], [7.209, 9.273, 7.585], [2.166, 7.961, 5.845], [6.997, 1.981, 17.787], [10.324, 8.621, 9.113], [8.62, 4.871, 13.316], [1.078, 0.036, 7.321], [4.611, 9.432, 7.428], [5.838, 8.989, 8.383], [5.655, 7.423, 8.771], [3.588, 7.558, 18.81], [3.531, 5.201, 19.473], [2.178, 4.776, 23.68], [8.664, 10.349, 17.531], [9.813, 4.838, 17.036], [4.616, 1.267, 23.729], [0.74, 2.585, 16.013], [7.345, 0.963, 15.513], [2.213, 3.03, 21.723], [6.222, 1.282, 20.099], [2.176, 1.276, 23.676], [7.429, 8.271, 23.68], [0.931, 4.658, 20.081], [6.054, 4.77, 22.206], [0.806, 4.773, 22.204], [8.722, 6.519, 23.304], [8.787, 1.683, 19.777], [7.173, 3.248, 19.522], [8.113, 6.882, 17.676], [5.222, 6.135, 18.729], [8.505, 2.93, 10.454], [4.619, 4.769, 23.73], [6.054, 1.268, 22.207], [9.867, 1.272, 23.732], [1.256, 8.275, 13.864], [2.215, 10.021, 21.722], [3.646, 10.362, 19.042], [9.87, 4.771, 23.73], [5.274, 3.293, 14.813], [1.262, 8.404, 20.153], [10.185, 3.024, 21.914], [6.353, 9.812, 18.312], [1.302, 2.874, 17.984], [8.72, 10.019, 23.305], [10.19, 10.024, 21.916], [4.937, 3.019, 21.916], [5.143, 1.023, 18.358], [8.815, 4.376, 19.577], [7.464, 6.522, 21.721], [10.188, 6.522, 21.911], [10.577, 4.029, 14.556], [8.392, 6.797, 19.741], [6.062, 4.777, 20.154], [10.361, 2.981, 19.412], [8.719, 3.021, 23.307], [4.939, 10.018, 21.914], [7.465, 10.016, 21.723], [7.429, 4.773, 23.677], [2.178, 8.27, 23.674], [7.898, 10.363, 19.592], [2.215, 6.518, 21.718], [5.138, 1.385, 14.705], [1.743, 5.77, 17.562], [4.939, 6.519, 21.914], [0.803, 1.275, 22.206], [4.433, 2.807, 18.405], [0.933, 1.089, 19.993], [4.323, 5.263, 16.912], [3.835, 8.914, 17.37], [2.97, 4.005, 17.954], [9.87, 8.269, 23.726], [8.834, 8.66, 19.907], [0.806, 8.27, 22.202], [6.057, 8.268, 22.207], [3.47, 6.518, 23.302], [3.469, 3.021, 23.305], [4.619, 8.268, 23.73], [1.903, 6.507, 19.583], [3.47, 10.018, 23.304], [7.462, 3.02, 21.724], [7.426, 1.27, 23.677], [3.96, 4.772, 15.096], [4.342, 8.841, 12.919], [0.825, 9.35, 15.765], [0.318, 6.255, 13.716], [2.301, 5.94, 14.496], [3.132, 8.439, 15.515], [5.447, 7.695, 16.998], [2.588, 3.504, 15.867], [10.181, 4.33, 11.656], [2.116, 6.804, 12.159], [8.52, 0.483, 13.972], [6.807, 8.608, 11.757], [6.717, 4.666, 17.835], [1.761, 9.359, 17.767], [6.421, 7.422, 19.684], [8.379, 2.593, 12.945], [7.518, 6.339, 15.303], [4.632, 0.342, 16.399], [8.956, 7.431, 12.509], [3.127, 7.643, 13.813], [4.545, 3.583, 11.776], [1.889, 10.065, 19.634], [7.314, 8.545, 16.556], [7.967, 5.106, 16.665], [6.902, 6.415, 13.337]]}, "run_times": ["melt and quench of 2 cells with the learned potential PET-MAD, 64 runs (168 atoms): 2,435 to 5,540 s each on 4 vCPUs (AMD EPYC, Intel Xeon).", "r²SCAN relaxation, 128 runs (168 atoms): 388 to 6,854 s each on 16 vCPUs (AMD EPYC, Intel Xeon).", "HSE06 single point, 3 runs (168 atoms): 588 to 840 s each on 16 vCPUs (AMD EPYC)."]}